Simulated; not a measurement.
{"formula": "Sb2Se3", "space_group": "C2/m", "property": "dielectric response", "method": {"name": "r²SCAN perturbation theory for the field, and r²SCAN+rVV10 finite displacements for the vibrations, at 0 K", "program": "dft", "known_error": "In our tests against measurements, in r²SCAN, electronic permittivities of main-group and closed-shell compounds were typically 4% too high (65 crystals), and static ones over 40 were from 6 to 130% too high, the largest worst (8, mostly measured at room temperature)."}, "notes": ["In our tests on crystals that have gaps under 1.5 eV and no Pb or Bi, the electronic permittivity was up to 40% off.", "The indices and the reflectance, at normal incidence, hold well below the gap and above the vibrations, and the polarisability is by Clausius and Mossotti's relation. A single permittivity is a mean over directions, and the single index and the reflectance follow from the mean electronic permittivity. The principal indices are listed lowest first, and the birefringence is their spread.", "Tensors have x along a and y in the plane of a and b, and a Born tensor is that of the atom at its site's listed position, with a row for each direction of the field. An element's sites are numbered in the structure's order.", "The listed frequencies are harmonic, at Γ and transverse, with each degenerate set given once. Stability away from Γ wasn't calculated.", "The values leave out spin–orbit coupling.", "The remaining notes are on the crystal's structure and ground state.", "Without spin–orbit coupling, a narrow gap in r²SCAN+rVV10 of a compound of Sb, Te, Hg or Tl can be too wide as well as too narrow."], "caution": "Some of these results are doubtful; see the notes after them.", "values": {"static_permittivity": 75.7, "electronic_permittivity": 17.7, "ionic_permittivity": 57.9, "refractive_index": 4.21, "principal_refractive_indices": [3.673, 4.322, 4.583], "birefringence": 0.91, "reflectance_below_the_gap": 0.38, "electronic_polarisability_Å3_per_formula_unit": 28.1, "static_permittivity_tensor": [[21.9, 0, -17.5], [0, 92.3, 0], [-17.5, 0, 113]], "electronic_permittivity_tensor": [[13.9, 0, -1.4], [0, 21.0, 0], [-1.4, 0, 18.3]], "born_charges_e": [{"site": "Sb1", "mean": 4.43, "tensor": [[2.63, 0, 0.04], [0, 6.64, 0], [1.28, 0, 4.03]]}, {"site": "Sb2", "mean": 5.35, "tensor": [[2.59, 0, -1.52], [0, 6.82, 0], [-2.84, 0, 6.65]]}, {"site": "Se1", "mean": -3.18, "tensor": [[-1.45, 0, 0.81], [0, -4.61, 0], [1.45, 0, -3.49]]}, {"site": "Se2", "mean": -3.35, "tensor": [[-1.49, 0, -0.42], [0, -4.55, 0], [-1.53, 0, -3.99]]}, {"site": "Se3", "mean": -3.26, "tensor": [[-2.28, 0, 1.1], [0, -4.3, 0], [1.63, 0, -3.19]]}], "infrared_active_frequencies_cm-1": [42, 56, 71, 86, 91, 121, 124, 136, 149, 180, 194, 209], "permittivity_that_each_adds": [13.1, 0.96, 15.7, 22.0, 4.23, 0.3, 0.45, 0.33, 0.04, 0.33, 0.37, 0.05], "other_optical_frequencies_cm-1": [46, 47, 54, 68, 69, 90, 99, 105, 132, 135, 137, 157, 182, 187, 199], "highest_polar_longitudinal_frequency_cm-1": 211}, "measured": ["Measured on Sb2Se3 (Sb2S3 type, Pnma): electronic permittivity 15.1 (single crystal, along c, 300 K, infrared reflectivity).", "Measured on Sb2Se3 (Sb2S3 type, Pnma): electronic permittivity 13.7 (single crystal, in the basal plane, 300 K, infrared reflectivity).", "Measured on Sb2Se3 (Pnma): electronic permittivity 13.7 (in the basal plane).", "Measured on Sb2Se3 (orthorhombic Pbnm, Pnma): highest zone-centre phonon 213.3 cm⁻¹ (single crystal, Raman spectroscopy).", "Measured on Sb2Se3 (Pnma): highest zone-centre phonon 213 cm⁻¹ (at 300 K, by Raman spectroscopy, on a single crystal).", "Measured on Sb2Se3 (Pnma): refractive index 5.132 (at 633 nm, crystalline state, ellipsometry).", "Measured on Sb2Se3 (amorphous): refractive index 3.285 (at 1550 nm, ellipsometry).", "Measured on Sb2Se3 (Pnma): refractive index 4.05 (at 1550 nm, crystalline state, ellipsometry).", "Measured on Sb2Se3 (Pnma): static permittivity 110 (298 K, approximate, 10-16.5 GHz).", "Measured on Sb2Se3 (Pnma): static permittivity 110 (at 10 GHz, approximate)."], "structure": {"cell": {"a": 14.096, "b": 4, "c": 9.913, "beta": 96.68}, "sites": [["Sb", "4i", 0.1142, 0, 0.4524], ["Sb", "4i", 0.3044, 0, 0.8632], ["Se", "4i", 0.1245, 0, 0.9616], ["Se", "4i", 0.2761, 0, 0.3452], ["Se", "4i", 0.4689, 0, 0.7088]], "relaxed_in": "r²SCAN+rVV10", "starting_structure": "a guess, made by putting other elements into another crystal's structure, and relaxing or resizing it with learned potentials"}, "ground_state": {"method": "r²SCAN+rVV10", "program": "dft", "energy_above_hull_meV_per_atom": 16, "magnetic_order": "none"}, "notes_on_the_results": {"notes": ["Light that passes straight through the layers has indices of 4.300 and 4.583, which differ by 0.283. The least direct gap is only 0.71 eV in r²SCAN, whose gaps are usually too narrow, so the electronic permittivity and the figures that follow from it may be too large. In our tests r²SCAN's ε∞ was 7% above measurement in GaAs, but 29% in Cu₂O, whose band edge has d states.", "For a field straight across the layers the static permittivity is 19.1. Of the 57.9 that the ions add to the mean permittivity, 22.0 comes from the vibration at 86 cm⁻¹ (kinetic energy 53% Se and 47% Sb), 15.7 from that at 71 cm⁻¹ (54% Se and 46% Sb) and 13.1 from that at 42 cm⁻¹ (65% Sb and 35% Se). The polar vibrations' mean frequency, weighted by what each adds and taken over inverse squares, is 63 cm⁻¹.", "The lowest optical vibration's kinetic energy is 65% Sb and 35% Se, and the highest one's 52% Se and 48% Sb.", "The structure's symmetry forbids piezoelectricity.", "The remaining notes are on the crystal's structure and ground state.", "The crystal lies 16 meV per atom above another structure of this formula, a measured one (COD 1537807) in space group Pnma, whose strongest bonds, judged by their lengths, form chains."]}, "run_times": {"this_property": ["r²SCAN+rVV10 finite-difference Γ-point phonons with their ground state (10 atoms, 144 k-points): 2.5 min on 16 vCPUs (AMD EPYC).", "r²SCAN DFPT permittivity and Born charges with their ground state (10 atoms, 144 k-points, further k-points of its own for the field's response): 1.7 min on 16 vCPUs (AMD EPYC).", "Together these used 68 vCPU-minutes."]}}